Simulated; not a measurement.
{"formula": "Ba8IrPt2", "space_group": "C2/m", "property": "plasma frequency and Fermi velocity", "method": {"name": "r²SCAN", "program": "The DFT code and BoltzTraP2 26.3.1", "known_error": "In our tests on 28 metals, its plasma frequencies missed the measured ones by 13% in the median and were mostly too high, most of all in the magnets Fe and FeSn, at 1.7 and 2.6 times the measured."}, "notes": ["BoltzTraP2 interpolated the bands from 319 irreducible k-points. The sums over the Fermi surface are at 300 K, without spin–orbit coupling. The plasma frequency is Drude's, unscreened. All electrons are taken to have one mean free path λ, which isn't calculated. Correlations that make electrons heavier are left out."], "structure": {"cell": {"a": 15.304, "b": 9.24, "c": 7.697, "beta": 107.75}, "sites": [["Ba", "4i", 0.1252, 0, 0.7629], ["Ba", "4i", 0.3762, 0, 0.2634], ["Ba", "8j", 0.1283, 0.2267, 0.2584], ["Ir", "2a", 0, 0, 0], ["Pt", "4i", 0.263, 0, 0.518]], "relaxed_in": "r²SCAN", "starting_structure": "a calculated one from the Alexandria database"}, "values": {"plasma_frequency_eV": 2.25, "rms_fermi_velocity_1e5_m_per_s": 3.76, "resistivity_times_mean_free_path_1e-16_ohm_m2": 37.9, "lowest_plasma_frequency_eV": 2.04, "highest_plasma_frequency_eV": 2.57, "resistivity_times_mean_free_path_along_best_axis_1e-16_ohm_m2": 28.0, "resistivity_times_mean_free_path_along_worst_axis_1e-16_ohm_m2": 47.6}, "ground_state": {"method": "r²SCAN", "program": "dft", "energy_above_hull_meV_per_atom": 54, "magnetic_order": "none"}, "notes_on_the_results": {"notes": ["The plasma frequency is 2.57 eV at 18° from a, 2.09 along b and 2.04 at 18° from the normal to the ab plane, with a root mean square of 2.25. On their own k-mesh, these sums have 0.64 states per eV and atom at the Fermi level.", "The resistivity times λ is 28.0 × 10⁻¹⁶ Ω m² at 18° from a, 44.5 along b and 47.6 at 18° from the normal to the ab plane, with a harmonic mean of 37.9."]}, "run_times": {"this_property": ["r²SCAN single point with band energies, 5 runs (11 atoms, 105 k-points): from 12 s (bands at 46 k-points) to 45 s (bands at 320 k-points) on 16 vCPUs (AMD EPYC), summing to 2.6 min.", "BoltzTraP2, band interpolation and Boltzmann transport, 3 runs (11 atoms, 6 bands): from 2 s (46 irreducible k-points) to 3 s (319 irreducible k-points) on 4 vCPUs (AMD EPYC), summing to 7 s.", "Together these used 42 vCPU-minutes."]}}